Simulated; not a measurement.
{"formula": "KCuUTe3", "space_group": "Cmcm", "property": "refractive index and optical absorption", "method": {"name": "r²SCAN+rVV10 by independent particles, moved to HSE06's gap, without excitons, local fields, phonons or spin–orbit coupling", "program": "dft", "known_error": "We have no test on magnets, and in our tests on 54 other crystals with direct gaps over 1.2 eV, it missed the refractive index measured below the gap by 3% on average."}, "notes": ["Spin–orbit coupling, which is left out, splits a partly filled f shell, and may change the gap and this spectrum markedly.", "The onsets share the error of HSE06's gap. We have no test on such magnets, and in our tests on four magnetic dioxides of actinides HSE06 missed the measured gap by 0.3 eV on average.", "The remaining notes are on the crystal's structure and ground state.", "A partly filled 5f shell has several states in r²SCAN, and a calculation can end in one that is up to 0.1 eV per atom above the lowest, with another gap and another ranking of the magnetic orders.", "The ground state's moments on uranium are the spins alone, without the orbital moments that spin–orbit coupling brings. The real moments on uranium, and their order, may be quite different, or they may vanish.", "With moments on an open 5f shell, the gap in r²SCAN+rVV10 was typically one to two thirds of HSE06's in our tests, both without spin–orbit coupling, which may narrow them.", "r²SCAN+rVV10 can choose the wrong magnetic order, or give one to a crystal that really has none."], "caution": "Some of these results are doubtful; see the notes after them.", "structure": {"cell": {"a": 4.321, "b": 15.327, "c": 11.408}, "sites": [["K", "4c", 0, 0.2527, 0.25], ["Cu", "4c", 0, 0.533, 0.25], ["U", "4a", 0, 0, 0], ["Te", "4c", 0, 0.9321, 0.25], ["Te", "8f", 0, 0.3664, 0.5657]], "relaxed_in": "r²SCAN+rVV10", "starting_structure": "a calculated one from the Alexandria database"}, "values": {"refractive_index_at_long_wavelengths": 2.7, "electronic_permittivity": 7.32, "refractive_index_at_589_nm": 3.46, "refractive_index_at_589_nm_by_polarisation": {"along a": 3.32, "along b": 2.76, "along c": 4.3}, "birefringence_at_long_wavelengths": 0.382, "birefringence_at_589_nm": 1.533, "abbe_number": null, "onset_of_direct_absorption_at_1_per_μm_eV": 2.0, "onset_above_band_gap_eV": 0.42, "onset_of_direct_absorption_at_10_per_μm_eV": 2.13, "direct_absorption_at_589_nm_per_μm": 6.8, "efficiency_of_an_ideal_solar_cell_0.5_μm_thick_by_direct_absorption_percent": 17.8}, "ground_state": {"method": "r²SCAN+rVV10", "program": "dft", "energy_above_hull_meV_per_atom": 0, "magnetic_order": "antiferromagnetic"}, "notes_on_the_results": {"notes": ["Every transition is moved up by 1.18 eV, which makes the least direct gap 1.73 eV, as in HSE06. The band gap in HSE06 is 1.57 eV, and without phonons nothing is absorbed between the two.", "The transition across r²SCAN+rVV10's least direct gap is forbidden or nearly so: its Kane energy 2|p|²/m is under 0.01 eV. The first transition at that point whose mean Kane energy is 1 eV or more lies 2.69 eV higher.", "Some polarisation reaches 1 per μm at 1.98 eV, and at 2.10 eV all of them do, a spread of 0.12 eV. By axis, it is first reached at 2.00 eV along a, 2.10 eV along b and 1.98 eV along c.", "Up to 9 eV, the mean ε₂, smoothed by 0.1 eV, has 5 peaks, of which the lowest in energy and the most prominent are 3.0 at 2.2 eV, 5.4 at 3.1 eV, 7.6 at 3.9 eV and 8.0 at 7.1 eV.", "Light of 589 nm lies above the direct gap, so the index there is the real part of a complex one, which we haven't tested and which can change fast with the wavelength. The mean index rises by 0.2588 from 656 to 486 nm, for an Abbe number of 9.5, which doesn't count, since the crystal absorbs at or near those wavelengths.", "The mean indices, the absorption, its onsets and the efficiency are from n and k averaged over the three principal polarisations, whose permittivities are the eigenvalues of the complex tensor. The electronic permittivity is the mean of those eigenvalues in the static limit, and so needn't be the mean index squared. At 589 nm the three polarisations have indices of 2.76, 3.32 and 4.30, and coefficients 4πk/λ of 1.0, 3.8 and 15 per μm. Where the polarisations differ much, a real film or powder can be far from their mean, depending on its grains' size and orientation.", "Sunlight (AM1.5G) offers 26.4 mA/cm² above the band gap of 1.57 eV, of which a film 500 nm thick on a mirror, with no reflection at its front, absorbs 15.3 by direct transitions. With only the radiative loss of a perfect absorber with that gap, a film's efficiency would be 17.8%. That is as uncertain as the absorption near the edge.", "The shift exceeds the gap that it corrects, so the strength of the absorption near the edge is uncertain. Where that absorption is strong, the index is uncertain too, even at long wavelengths. In a magnet one shift for all transitions is crude, and those within an ion's own shell, which colour many such crystals, are missing. With uranium, spin–orbit coupling could lower the edge by anything from almost nothing to about 1.2 eV, and no value from this spectrum is corrected for that. If p, d or f levels of uranium and Te form a band edge, spin–orbit coupling mixes them, which can brighten a weak or forbidden transition, though not one that parity forbids, and can shrink the spread between polarisations. r²SCAN+rVV10 misplaces the f levels of uranium, so the transitions from or to them are unreliable.", "The remaining notes are on the crystal's structure and ground state.", "The ground state's band edges weren't searched for again with spin–orbit coupling, so its gap with that may be too wide."]}, "run_times": {"this_property": ["HSE06 single point with band energies, with its SCF unconverged (24 atoms, 12 k-points, bands at 7 k-points, spin-polarised): 5.7 min on 32 vCPUs (Intel Xeon).", "HSE06 single point with band energies, 2 runs (24 atoms, 12 k-points, bands at 7 k-points, spin-polarised): 30 to 76 min each on 32 vCPUs (Intel Xeon).", "PBEsol+U single point, 2 runs (24 atoms, 4 k-points, spin-polarised): 78 s to 8.8 min each on 4 vCPUs (Intel Xeon).", "PBEsol+U search for the lowest filling of the orbitals (24 atoms, 4 k-points, spin-polarised, light settings): 19 min on 4 vCPUs (Intel Xeon).", "r²SCAN+rVV10 single point with independent-particle optics, 2 runs (24 atoms, 96 k-points, spin-polarised): 17 min (1 k-point for the optics, 87 empty bands) and 85 min (179 empty bands, k·p interpolation between the k-points) on 32 vCPUs (Intel Xeon).", "r²SCAN+rVV10 single point with independent-particle optics, with its SCF unconverged (24 atoms, 96 k-points, 1 k-point for the optics, 87 empty bands, spin-polarised): 12 min on 16 vCPUs (Intel Xeon).", "Together these used 120 vCPU-hours."]}}